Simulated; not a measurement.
{"formula": "La5Pt2O12", "space_group": "C2/m", "property": "electric field gradients and quadrupole couplings", "method": {"name": "r²SCAN", "program": "dft", "known_error": "In our tests on 74 crystals, none a known magnet or with a U, 83 quadrupole couplings lay typically 10% from the measured ones, but small ones can be far off, and in four salts with nearly degenerate d orbitals Fe's Mössbauer splittings were mostly 1.6 to 3 times too large."}, "notes": ["The gradients are for atoms at rest. Vzz is the tensor's principal value of largest size. A coupling is the size of eQVzz/h, for the isotope's tabulated quadrupole moment Q (Stone, IAEA, INDC(NDS)-0833, 2021). A site's number counts its element's sites in the structure's order.", "Spin–orbit coupling is left out, which can move the gradients at and beside Pt. In our tests it moved some heavy elements' by next to nothing, and Bi's in Bi₂Se₃ by over half.", "The gradients are those of the magnetic state, whose order, uneven filling of the orbitals or slight distortion can give a site a gradient or an asymmetry that the structure's symmetry forbids. Where it makes a site's atoms differ, the largest is given. An NQR line leaves out the hyperfine field of that order, which would split it.", "The remaining notes are on the crystal's structure and ground state.", "Without a U, r²SCAN can turn an insulating oxide or halide with moments into a metal.", "r²SCAN can give a metal moments that are too large, or that the real one lacks, and can choose the wrong order."], "caution": "Some of these results are doubtful; see the notes after them.", "structure": {"cell": {"a": 13.006, "b": 6.159, "c": 7.675, "beta": 107.09}, "sites": [["La", "2a", 0, 0, 0], ["La", "4i", 0.3049, 0, 0.1425], ["La", "4i", 0.3043, 0, 0.6627], ["Pt", "4h", 0, 0.2467, 0.5], ["O", "4i", 0.0001, 0, 0.3329], ["O", "4i", 0.4992, 0, 0.6687], ["O", "8j", 0.153, 0.2472, 0.0763], ["O", "8j", 0.1606, 0.2602, 0.5805]], "relaxed_in": "r²SCAN", "starting_structure": "a calculated one from the Alexandria database"}, "values": {"sites": {"La1": {"Vzz_1e21_V_per_m2": -21.3, "asymmetry": 0.41, "Vzz_axis": "at 39° to its shortest bond (to O)", "isotope": "139La", "quadrupole_coupling_size_MHz": 106, "highest_NQR_line_MHz": 22.4}, "La2": {"Vzz_1e21_V_per_m2": 3.44, "asymmetry": 0.81, "Vzz_axis": "at 48° to its shortest bond (to O)", "isotope": "139La", "quadrupole_coupling_size_MHz": 17.1, "highest_NQR_line_MHz": 3.41}, "La3": {"Vzz_1e21_V_per_m2": 4.59, "asymmetry": 0.63, "Vzz_axis": "towards a neighbouring O", "isotope": "139La", "quadrupole_coupling_size_MHz": 22.9, "highest_NQR_line_MHz": 4.7}, "Pt": {"Vzz_1e21_V_per_m2": null}, "O1": {"Vzz_1e21_V_per_m2": -12.1, "asymmetry": 0.56, "isotope": "17O", "quadrupole_coupling_size_MHz": 7.47, "highest_NQR_line_MHz": 2.13}, "O2": {"Vzz_1e21_V_per_m2": -10.4, "asymmetry": 0.72, "isotope": "17O", "quadrupole_coupling_size_MHz": 6.45, "highest_NQR_line_MHz": 1.79}, "O3": {"Vzz_1e21_V_per_m2": -0.64, "asymmetry": 0.96, "isotope": "17O", "quadrupole_coupling_size_MHz": 0.395, "highest_NQR_line_MHz": 0.105}, "O4": {"Vzz_1e21_V_per_m2": 11.5, "asymmetry": 0.13, "isotope": "17O", "quadrupole_coupling_size_MHz": 7.1, "highest_NQR_line_MHz": 2.12}}}, "ground_state": {"method": "r²SCAN", "program": "dft", "energy_above_hull_meV_per_atom": 0, "magnetic_order": "ferromagnetic", "kind_of_order_is_decided_in_this_method": false}, "notes_on_the_results": {"notes": ["In 10²¹ V/m², Vzz comes out as −10.9 (asymmetry 0.75) at Pt. That isn't given as a value, since it's what is left of large parts that cancel, on which our codes have disagreed.", "At O1, O2, O3 and O4, a coarser mesh of k-points may change the gradient by up to a quarter, or by 0.04 × 10²¹ V/m² where it is small.", "Where the asymmetry is near 1, Vzz's sign and axis say little.", "The remaining notes are on the crystal's structure and ground state.", "The magnetic order is undecided, since the lowest states are too close to rank with confidence.", "Spin–orbit coupling takes the ground state's density of states at the Fermi level from 0.30 to 0.42 per eV per atom."]}, "run_times": {"this_property": ["r²SCAN single point with electric field gradients, 2 runs (19 atoms, spin-polarised): 64 s (300 k-points) and 1.8 min (672 k-points) on 16 vCPUs (AMD EPYC)."]}}